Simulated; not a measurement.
{"formula": "SrLa12Co6", "space_group": "Im-3", "property": "electric field gradients and quadrupole couplings", "method": {"name": "r²SCAN", "program": "dft", "known_error": "In our tests on 74 crystals, none a known magnet or with a U, 83 quadrupole couplings lay typically 10% from the measured ones, but small ones can be far off, and in four salts with nearly degenerate d orbitals Fe's Mössbauer splittings were mostly 1.6 to 3 times too large."}, "notes": ["The gradients are for atoms at rest. Vzz is the tensor's principal value of largest size. A coupling is the size of eQVzz/h, for the isotope's tabulated quadrupole moment Q (Stone, IAEA, INDC(NDS)-0833, 2021).", "The remaining notes are on the crystal's structure and ground state.", "r²SCAN puts the magnetic metals Cr, Fe and Co too low in energy beside many of their compounds, so one that has been made can seem unstable, most of all where that element is among its competing phases.", "r²SCAN can give a metal moments that are too large, or that the real one lacks, and can choose the wrong order."], "caution": "Some of these results are doubtful; see the notes after them.", "values": {"sites": {"Sr": {"Vzz_1e21_V_per_m2": 0.15, "asymmetry": 0.58, "isotope": "87Sr", "quadrupole_coupling_size_MHz": 1.11, "highest_NQR_line_MHz": 0.18}, "La": {"Vzz_1e21_V_per_m2": -10.4, "asymmetry": 0.46, "isotope": "139La", "quadrupole_coupling_size_MHz": 51.9, "highest_NQR_line_MHz": 10.9}, "Co": {"Vzz_1e21_V_per_m2": -3.71, "asymmetry": 0.14, "Vzz_axis": "along ⟨100⟩", "isotope": "59Co", "quadrupole_coupling_size_MHz": 37.7, "highest_NQR_line_MHz": 8.06}}}, "structure": {"cell": {"a": 10.387}, "sites": [["Sr", "2a", 0, 0, 0], ["La", "24g", 0, 0.1989, 0.3213], ["Co", "12e", 0.1106, 0, 0.5]], "relaxed_in": "r²SCAN", "starting_structure": "a guess, made by putting other elements into a known structure and scaling its cell"}, "ground_state": {"method": "r²SCAN", "program": "dft", "energy_above_hull_meV_per_atom": 90, "magnetic_order": "ferrimagnetic", "kind_of_order_is_decided_in_this_method": false}, "notes_on_the_results": {"notes": ["Among the atoms of Co, Vzz lies along 3 different directions.", "By Löwdin's projections, Co's d orbitals hold 7.94 electrons, and dxy + dx²−y² − (dxz + dyz)/2 − dz² is −0.03, with z along the axis of Vzz. These counts move charge from anions to cations, so they compare only between sites with like neighbours, and to about 0.03 electron. A positive imbalance makes Vzz more positive, but uneven p orbitals, which aren't counted, often outweigh it.", "At Sr and La, a coarser mesh of k-points may change the gradient by up to a quarter, or by 0.04 × 10²¹ V/m² where it is small.", "The gradients are those of the magnetic state, whose order, uneven filling of the orbitals or slight distortion can give a site a gradient or an asymmetry that the structure's symmetry forbids. Where it makes a site's atoms differ, the largest is given. Vzz runs from −3.71 to −3.19 at Co and from −10.4 to −10.1 at La. An NQR line leaves out the hyperfine field of that order, which would split it.", "The remaining notes are on the crystal's structure and ground state.", "The magnetic order is undecided, since the lowest states are too close to rank with confidence."]}, "run_times": {"this_property": ["r²SCAN single point with electric field gradients, 2 runs (19 atoms, spin-polarised): 2.9 min (6×6×6 k-mesh) and 5.5 min (7×7×7 k-mesh) on 16 vCPUs (Intel Xeon).", "r²SCAN single point (19 atoms, 6×6×6 k-mesh, spin-polarised): 3.5 min on 16 vCPUs (Intel Xeon).", "Together these used 3.2 vCPU-hours."]}}